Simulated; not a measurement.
{"formula": "K2PuCl5", "space_group": "Pnma", "property": "orbital make-up of the electronic states", "method": {"name": "r²SCAN+U (U = 1 eV on Pu), with Löwdin's projections of the states", "program": "dft", "known_error": "We haven't tested it with a U on an f shell, and without a U another choice of orbitals often changes a share by 10 to 60% of itself, and typically moves a centre by 0.1 eV, or by 0.3 for an early metal's d and 0.7 for a metal's p."}, "notes": ["The DFT code projects the states on free atoms' orbitals, made orthogonal by Löwdin's method, and our own script averages over energy, so counts and shares are approximate.", "A shell's centre is the mean energy of the middle 80% of its filled states, over all its element's atoms, and its marks are the means around their 10% and 90% points. Its count includes its share of the bonds, so a formally empty shell has one too.", "Energies are from the valence-band top, and states are counted down to −12 eV, or −17 for K 3p, Pu 6d and Cl 3p. A shell may have gaps between its marks, so its centre is a mean and needn't be a level. Weight in a distant band can pull a mark far out, and the centre too.", "The U lowers the filled states of the shell that it acts on and raises the empty ones, so these figures depend on its size.", "In reality the 5f states of Pu are much changed by spin–orbit coupling and by correlation, which are left out, so their figures are only a rough guide.", "The shares of the highest filled and the lowest empty state are means over any states that are degenerate with them. Those within 0.3 eV can differ, since a flatter band nearby can outweigh that state.", "The rest of the states lies in shells that aren't named, such as most elements' outer s, or in no orbital, as between the atoms. Most metals' empty p shells aren't projected on, so their neighbours' counts and shares take in part of that weight.", "The d shell of Pu is wide enough to take in part of the neighbours' states, so its weight in the filled states can be too high.", "The remaining notes are on the crystal's structure and ground state.", "With spin–orbit coupling a gap in r²SCAN+U is usually too narrow, so it needn't be nearer the real one than the gap without.", "r²SCAN+U can choose the wrong magnetic order, or give one to a crystal that really has none."], "caution": "The crystal's structure or ground state is in some doubt; see the notes after the results.", "values": {"filled_shells": {"K 3p": {"electrons_per_atom": 6.0, "centre_eV": -12.52, "lower_mark_eV": -12.6, "upper_mark_eV": -12.4}, "Pu 6d": {"electrons_per_atom": 1.8, "centre_eV": null, "lower_mark_eV": null, "upper_mark_eV": -2.5}, "Pu 5f": {"electrons_per_atom": 5.2, "centre_eV": -0.59, "lower_mark_eV": -2.2, "upper_mark_eV": 0.0}, "Cl 3p": {"electrons_per_atom": 5.5, "centre_eV": -2.52, "lower_mark_eV": -3.6, "upper_mark_eV": -1.6}}, "shares_within_0.3_eV_of_the_valence_band_top_percent": {"Pu 5f": 92, "Cl 3p": 7, "the rest": 1}, "shares_within_0.3_eV_of_the_conduction_band_bottom_percent": {"Pu 5f": 93, "Cl 3p": 5, "Pu 6d": 1, "the rest": 1}, "shares_of_the_highest_filled_state_percent": {"Pu 5f": 91, "Cl 3p": 8, "the rest": 1}, "shares_of_the_lowest_empty_state_percent": {"Pu 5f": 95, "Cl 3p": 3, "Pu 6d": 1, "the rest": 1}, "other_spins_edge_below_the_valence_band_top_eV": 1.43, "other_spins_edge_above_the_conduction_band_bottom_eV": 1.63, "top_and_bottom_have_opposite_spins": false}, "structure": {"cell": {"a": 12.727, "b": 8.798, "c": 7.958}, "sites": [["K", "8d", 0.1705, 0.0049, 0.0523], ["Pu", "4c", 0.0035, 0.25, 0.5698], ["Cl", "4c", 0.0078, 0.25, 0.9233], ["Cl", "4c", 0.1814, 0.25, 0.3731], ["Cl", "4c", 0.2947, 0.25, 0.8368], ["Cl", "8d", 0.0785, 0.5404, 0.6668]], "relaxed_in": "r²SCAN+U (U = 1 eV on Pu)", "starting_structure": "a measured one from the Crystallography Open Database"}, "ground_state": {"method": "r²SCAN+U", "program": "dft", "energy_above_hull_meV_per_atom": 0, "magnetic_order": "ferromagnetic", "kind_of_order_is_decided_in_this_method": false}, "notes_on_the_results": {"notes": ["Part of Pu 6d lies far down, among the s bands, which pull its lower mark down to −14.8 eV, and can pull its centre too, which comes out at −5.85 eV, so neither is given as a value.", "The highest energy at which K 3p holds most of the states is −12.36 eV, and the next band begins 8.05 eV above that.", "The remaining notes are on the crystal's structure and ground state.", "The ground state's moments on plutonium are the spins alone, without the orbital moments that spin–orbit coupling brings. The real moments on plutonium, and their order, may be quite different, or they may vanish.", "The magnetic order is undecided, since the lowest states are too close to rank with confidence.", "The electrons with a U may settle in several states, and this is the lowest that a search found in this cell.", "The ground state's band edges weren't searched for again with spin–orbit coupling, so its gap with that may be too wide."]}, "run_times": {"this_property": ["r²SCAN+U single point with density of states (32 atoms, 36 k-points, 245-point k-mesh for the density of states, spin-polarised): 4.2 min on 16 vCPUs (AMD EPYC)."]}}